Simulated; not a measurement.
{"series": "AlH(CH3)2Cl* + NiCl* → AlH(CH3)Cl* + Ni(CH3)Cl*, on the clean faces of conductors", "what_changes": "the face", "about": "These values are gathered from the members' own records, and the series may have further members that aren't given here. A pair of members is compared in the methods that have both. The methods disagree on it if two put it in opposite orders, each by more than any stated margin, and it's otherwise too close to tell if one is within that margin. Signs are counted likewise. A percentage is null where the mean size is within the margin. Agreement between methods doesn't show that they're right.", "quantities": [{"quantity": "the reaction's energy, in eV", "methods_and_checks": ["Plane-wave PAW DFT. rev-vdW-DF2 made the structures and vibrations, from starts that learned potentials proposed, and r²SCAN+rVV10, optB88-vdW and RPBE are single points on those structures. optB88-vdW is close kin to rev-vdW-DF2, so their agreement shows little, and RPBE has no dispersion, so it binds large fragments too weakly. A star marks what is adsorbed. Each fragment is alone in its cell on a clean face, where a film that grows is crowded and rough. Energies are electronic, with no zero-point energy unless they say so. Against 9 binding energies of H, O and small molecules on Ru, Rh and Ir, derived from measurements, the mean absolute error was 0.33 eV (29% of the mean size) in rev-vdW-DF2, 0.49 (43%) in r²SCAN+rVV10, 0.33 (29%) in optB88-vdW and 0.29 (25%) in RPBE. In rev-vdW-DF2, all of them were too strong. RPBE's error is mostly that of NH₃ and two alkanes, which it binds too weakly or not at all. In rev-vdW-DF2, 7 differences between them of over 0.2 eV (0.61 on average) were 25% off, and 100% had the right sign. So rev-vdW-DF2 missed our pass mark (0.2 eV and 25%, with differences under 50% off and 85% right in sign). Trends between faces are barely tested. No measured case had a halogen, a precursor or a large ligand, or was on Mo or a compound. In all 26 whole reactions that were checked against tabulated enthalpies (of metal halides, carbonyls and RuO₄), all four methods put the way from the gaseous precursor to the film too far uphill, by a mean 1.6 to 1.9 eV a molecule (47% to 57% of the mean size). Their spread doesn't show this error, and how it's shared among the steps is unknown."], "members": [{"member": "NiAl(100)", "rev-vdW-DF2": -0.41, "r²SCAN+rVV10": -0.57, "optB88-vdW": -0.39, "RPBE": -0.42}, {"member": "NiAl(110)", "rev-vdW-DF2": -0.92, "r²SCAN+rVV10": -1.27, "optB88-vdW": -0.69, "RPBE": -0.68}, {"member": "Ni₂Al₃(10-11)", "rev-vdW-DF2": -0.2, "r²SCAN+rVV10": -0.24, "optB88-vdW": -0.14, "RPBE": -0.13}], "agreement": {"margin": 0.05, "all methods but RPBE": {"on_each_member's_sign": {"agree": 3, "disagree": 0}, "on_each_pair's_order": {"agree": 3, "disagree": 0}}, "all methods": {"on_each_member's_sign": {"agree": 3, "disagree": 0}, "on_each_pair's_order": {"agree": 3, "disagree": 0}}, "r²SCAN+rVV10 against rev-vdW-DF2": {"on_each_member's_sign": {"agree": 3, "disagree": 0}, "on_each_pair's_order": {"agree": 3, "disagree": 0}, "mean_difference": -0.183, "mean_absolute_difference_as_percent_of_the_mean_size": 35.9, "mean_absolute_difference_in_changes_between_members_as_percent_of_their_mean_size": 43.1}, "optB88-vdW against rev-vdW-DF2": {"on_each_member's_sign": {"agree": 3, "disagree": 0}, "on_each_pair's_order": {"agree": 3, "disagree": 0}, "mean_difference": 0.103, "mean_absolute_difference_as_percent_of_the_mean_size": 20.3, "mean_absolute_difference_in_changes_between_members_as_percent_of_their_mean_size": 29.2}, "RPBE against rev-vdW-DF2": {"on_each_member's_sign": {"agree": 3, "disagree": 0}, "on_each_pair's_order": {"agree": 3, "disagree": 0}, "mean_difference": 0.1, "mean_absolute_difference_as_percent_of_the_mean_size": 20.9, "mean_absolute_difference_in_changes_between_members_as_percent_of_their_mean_size": 34.7}}}, {"quantity": "the barrier, as the rise from the reactants to the highest of them, the top and the products, in eV", "methods_and_checks": ["Plane-wave PAW DFT. rev-vdW-DF2 made the structures and vibrations, from starts that learned potentials proposed, and r²SCAN+rVV10, optB88-vdW and RPBE are single points on those structures. optB88-vdW is close kin to rev-vdW-DF2, so their agreement shows little, and RPBE has no dispersion, so it binds large fragments too weakly. A star marks what is adsorbed. Each fragment is alone in its cell on a clean face, where a film that grows is crowded and rough. Energies are electronic, with no zero-point energy unless they say so. Against 15 barriers of small molecules on Ru, Rh, Ir and NiAl, derived from measurements (three are those of functionals that match molecular beams, one of them RPBE), the mean absolute error was 0.41 eV (46% of the mean size) in rev-vdW-DF2, 0.50 (55%) in r²SCAN+rVV10, 0.35 (39%) in optB88-vdW and 0.16 (18%) in RPBE. On average rev-vdW-DF2 put the 7 from the gas 0.56 eV (77%) too low, the 5 splittings on the surface 0.29 eV (31%) too low and the 3 recombinations 0.28 eV (22%) too high. In rev-vdW-DF2, 29 differences between them of over 0.2 eV (0.87 on average) were 58% off, and 86% had the right sign. So rev-vdW-DF2 missed our pass mark (0.2 eV and 25%, with differences under 50% off and 85% right in sign). RPBE met it. Trends between faces are barely tested. No measured case had a halogen, a precursor or a large ligand, or was on Mo or a silicide. In all 26 whole reactions that were checked against tabulated enthalpies (of metal halides, carbonyls and RuO₄), all four methods put the way from the gaseous precursor to the film too far uphill, by a mean 1.6 to 1.9 eV a molecule (47% to 57% of the mean size). Their spread doesn't show this error, and how it's shared among the steps is unknown."], "members": [{"member": "NiAl(100)", "note": "The Al–C distance is already 2.67 Å in the minimum before this saddle, as such a bond is stretched in the reactant too. ", "rev-vdW-DF2": 0.53, "r²SCAN+rVV10": 0.49, "optB88-vdW": 0.55, "RPBE": 0.66}, {"member": "NiAl(110)", "note": "On the lowest proposed path DFT couldn't converge this step's saddle, so the barrier is only an estimate, which may be too high or too low. ", "rev-vdW-DF2": 0.41, "r²SCAN+rVV10": 0.35, "optB88-vdW": 0.43, "RPBE": 0.56}, {"member": "Ni₂Al₃(10-11)", "rev-vdW-DF2": 0.79, "r²SCAN+rVV10": 0.71, "optB88-vdW": 0.9, "RPBE": 1.07}], "agreement": {"margin": 0.05, "all methods but RPBE": {"on_each_member's_sign": {"agree": 3, "disagree": 0}, "on_each_pair's_order": {"agree": 3, "disagree": 0}}, "all methods": {"on_each_member's_sign": {"agree": 3, "disagree": 0}, "on_each_pair's_order": {"agree": 3, "disagree": 0}}, "r²SCAN+rVV10 against rev-vdW-DF2": {"on_each_member's_sign": {"agree": 3, "disagree": 0}, "on_each_pair's_order": {"agree": 3, "disagree": 0}, "mean_difference": -0.06, "mean_absolute_difference_as_percent_of_the_mean_size": 10.4, "mean_absolute_difference_in_changes_between_members_as_percent_of_their_mean_size": 10.5}, "optB88-vdW against rev-vdW-DF2": {"on_each_member's_sign": {"agree": 3, "disagree": 0}, "on_each_pair's_order": {"agree": 3, "disagree": 0}, "mean_difference": 0.05, "mean_absolute_difference_as_percent_of_the_mean_size": 8.7, "mean_absolute_difference_in_changes_between_members_as_percent_of_their_mean_size": 23.7}, "RPBE against rev-vdW-DF2": {"on_each_member's_sign": {"agree": 3, "disagree": 0}, "on_each_pair's_order": {"agree": 3, "disagree": 0}, "mean_difference": 0.187, "mean_absolute_difference_as_percent_of_the_mean_size": 32.4, "mean_absolute_difference_in_changes_between_members_as_percent_of_their_mean_size": 39.5}}}]}